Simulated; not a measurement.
{"formula": "Ag2BeGeSe4", "space_group": "I-4", "property": "surface energy and band edges", "of": {"face": "(1 1 2)", "terminations": ["Se, with Se at 0.14 Å and 2 Se at 0.38 Å beneath it as cut", "Ag2BeGe, with 2 Se at 0.66 Å beneath it as cut"]}, "method": {"name": "r²SCAN on a slab", "program": "dft"}, "notes": ["The cut breaks 3.6 Ag–Se (2.65 to 2.66 Å), 1.8 Be–Se (2.24 Å) and 1.8 Ge–Se (2.39 Å) bonds per nm², for the two new faces together.", "The slab's two sides differ, so its energy and stress are their means, and any pair of numbers is in the order of the terminations.", "The slab is bare and stoichiometric. A learned potential (PET-OMat) chose its cut.", "The remaining notes are on the crystal's structure and ground state.", "r²SCAN puts Cu's and Ag's filled d levels too high, so such a compound's gap is typically 0.6 to 1.1 eV too narrow, and can close."], "caution": "Some of these results are doubtful; see the notes after them.", "values": {"mean_surface_energy_J_per_m2": null, "ionisation_energy_eV": null, "electron_affinity_eV": null}, "structure": {"cell": {"a": 5.937, "c": 10.444}, "sites": [["Ag", "2a", 0, 0, 0], ["Ag", "2c", 0, 0.5, 0.25], ["Be", "2b", 0, 0, 0.5], ["Ge", "2d", 0, 0.5, 0.75], ["Se", "8g", 0.2022, 0.2414, 0.6183]], "relaxed_in": "r²SCAN", "starting_structure": "a calculated one from the Alexandria database", "slab": {"atoms": 48, "thickness_A": 19.6, "surface_cell": {"a": 6.7, "b": 8.4, "gamma": 90.0}}}, "ground_state": {"method": "r²SCAN", "program": "dft", "energy_above_hull_meV_per_atom": 8, "magnetic_order": "none"}, "notes_on_the_results": {"notes": ["As cut, the slab has an electric field inside, from a polar cut or from charge that passes between its sides, and it wasn't relaxed. Another termination of this face needn't have one. Such a field tilts a slab's levels, and makes its energy depend on its thickness. So its figures are unreliable, and none is given as a value."], "on_the_method": {"known_error": "None applies, since it gives no value."}}, "run_times": {"this_property": ["The learned potential PET-OMat, first guess at the structure, which DFT may not use (8 atoms): 7 s on 4 vCPUs (Intel Xeon).", "The learned potential PET-OMat, screening and relaxations of candidate slabs, 4 runs (at most 128 atoms): from 69 s (1 face) to 5.2 min (14 faces) on 16 vCPUs, summing to 10 min.", "r²SCAN single point, 28 runs: from 16 s (32 atoms, 6 k-points, cell with vacuum) to 12 min (96 atoms, 30 k-points, cell with vacuum) on 16 vCPUs (AMD EPYC), summing to 79 min.", "r²SCAN single point, 11 runs: from 14 s (8 atoms, 64 k-points) to 1.8 min (32 atoms, 15 k-points, cell with vacuum) on 4 vCPUs, summing to 6.1 min.", "r²SCAN relaxation in a fixed cell, 5 runs (cell with vacuum): from 40 s (24 atoms, 9 k-points, 6 steps) to 3.5 min (48 atoms, 12 k-points, 7 steps) on 16 vCPUs, summing to 9.0 min.", "HSE06 single point with band energies (8 atoms, 75 k-points, bands at 3 k-points): 24 s on 16 vCPUs (AMD EPYC).", "r²SCAN single point with band energies, 2 runs (8 atoms, bands at 1 k-point): 10 s (75 k-points) and 10 s (4×4×4 k-mesh) on 4 vCPUs (AMD EPYC).", "r²SCAN single point with band energies (48 atoms, 15 k-points, bands at 22 k-points, cell with vacuum): 2.3 min on 16 vCPUs (AMD EPYC).", "HSE06 single point, 2 runs (cell with vacuum): 14 min (24 atoms, 9 k-points) and 20 min (32 atoms, 6 k-points) on 16 vCPUs (AMD EPYC).", "Together these used 36 vCPU-hours.", "These runs were for 8 cuts of its faces together."]}}